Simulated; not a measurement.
{"subject": "A step of wet etching: the Si–C bond of Si(OH)₂F–CH₂SiH₃, attacked in water by H₃PO₄, with 3 further water molecules", "context": "The cluster is a free molecule that stands for one site of SiC or SiCO, with no lattice to hold it. The etchant is met in hot phosphoric acid. Clusters and etchants are crossed systematically, so this needn't be a workable etch, and one step's rate isn't a film's etch rate.", "cluster_smiles": "O[Si:1](O)(F)[CH2:2][SiH3]", "etchant_smiles": "[OH:3]P(O)(O)=O", "numbered_atoms": "1 is the centre, 2 leaves it, and 3 or an atom like it attacks. Protons on N, O, S and halogens are free to move, so the names are of the starting forms.", "total_charge": 0, "method": {"search": "A learned potential (OrbMol-v2), with a correction for the solvent that we fitted to DFT, searched at random for the complexes, intermediates and saddles, with protons passing directly or by way of the other molecules. It kept only paths on which the named etchant breaks the named bond, though a water may bind the centre too, and which leave the cluster's other bonds whole. So an attack by another of the molecules, on another bond or on a capping group may be faster. Most of that search ran on a quicker network that we taught to copy the potential, which then refined the lowest. All structures are closed shells, so no path by way of radicals, or of the solid's own electrons and holes, was searched.", "structures_and_vibrations": "B3LYP-D4 in PySCF, in a C-PCM continuum of water with SMD's radii (but at least 2 Å for metals), then converged the lowest candidates, followed each saddle downhill to both its ends by relaxations in short steps, and gave the vibrations, by differences of its forces. Its basis is def2-SVP on H to F, and def2-TZVP on heavier atoms without the main groups' f functions, with diffuse functions on N, chalcogens and halogens. Every structure, vibration and energy here is from DFT or beyond. ", "energies": "Final energies are single points by PySCF, in the def2-TZVPD basis with density fitting, in SMD's continuum of water at 25 °C, with SMD18's radii for Br and I and at least 2 Å for each metal. Elements past Kr have def2's scalar-relativistic core potentials, and there is no other relativity, no spin–orbit coupling and no counterpoise correction. The second continuum is C-PCM, with 1.2 times the van der Waals radii (1.32 Å for H, and at least 2.4 Å for metals) and no surface tensions. The values in a vacuum are on the same structures. There most ions with two or more negative charges don't bind their last electrons, which only the basis holds in. CCSD(T) is a composite estimate of its basis limit in a vacuum, with ωB97M-V's solvation energy added: Hartree–Fock in quadruple zeta, MP2's correlation extrapolated from triple and quadruple zeta (both by PySCF), and Psi4's DLPNO-CCSD(T) less its local MP2 in triple zeta, with its normal cut-offs, but for a tight one on pairs and looser ones on triples. The bases are jun-cc-pV(n+d)Z for H, B to F and Al to Cl, cc-pwCVnZ for the d block, and aug-cc-pwCVnZ less its highest diffuse shell for the heavier p block, with core potentials from Cu on. The d block's outer cores and the heavier p block's d shells are correlated, and other cores are frozen. On 14 small reactions of ours, the local approximation was 0.014 eV (0.6% of their mean size) from canonical CCSD(T) on average, and at most 0.04 eV (3%), and bound every complex a little too weakly.", "charges_and_bond_orders": "Charges, Wiberg's bond orders (both in intrinsic atomic orbitals) and frontier levels are ωB97M-V's in SMD. Atoms are numbered by their lines in that point's own structure, and angles are in degrees.", "free_energies": "A free energy adds to each method's energy the zero-point and thermal terms of a rigid rotor and harmonic oscillator, with Grimme's free-rotor entropy for soft modes, at 1 mol/L. Each state is the lowest arrangement that was found for it, with no symmetry number or entropy of conformers, so values are for one bond. Changes of conformer and of hydrogen bonds, the moves of protons away from an intermediate's centre or within the reactants' and products' complexes, and a metal's uptake of water are all taken to be fast.", "barriers_and_rates": "The barrier is the largest rise in free energy along the path, from the separate reactants, their complex, or any intermediate that is reached before that rise's top. B3LYP-D4, with estimated thermal terms, judges which minima off the path are so reached. But where such a minimum seemed deep enough to raise the barrier, and its way in lay within about 30 kJ/mol of that top, ωB97M-V at 25 °C settles it for all methods. Every method's barrier is along the path that is lowest by ωB97M-V, which needn't be its own lowest. Rates are Eyring's, with no tunnelling or recrossing. The continuum is that of pure water at 25 °C at every temperature, which is a rough stand-in for a hot or concentrated bath, and its own entropy is counted in the energy. Bringing molecules together costs a gas's entropy here, so a barrier from the separate reactants probably grows too fast with temperature, by roughly 15 kJ/mol in 100 K, and these rates give no reliable activation energy."}, "known_errors": "These calculations missed their check against measurements, in every method. On 31 measured rates of molecules in water, ωB97M-V's barriers are 13 kJ/mol (17%) off on average, which is over a hundredfold in rate. It orders 49 of 53 clearly different pairs of molecules' rates rightly, but its differences are about as far off as the measured ones are large. Against 19 etch rates of Si, Ge and their compounds, each taken as one site's barrier, it's 27 kJ/mol (30%) off, and orders only 16 of 21 clear pairs rightly, so it doesn't predict selectivities. Its 22 activation energies are 30 kJ/mol (51%) too low on average. No molecule tested an oxidation, fluoride's attack on Si, or any bond of Si or Ge but Si–O, and nothing tested HfO₂, ZrO₂, a low-k film or any III–V compound but AlN. In our own tests, three new searches in place of the one, with an earlier and less thorough way of following them up, moved 102 barriers by 4 kJ/mol (6%) on average, 13 of them by over 10, and by at most 26. Converging and vibrating the structures again in a triple-zeta basis on every atom moved 21 smaller cases' barriers by 1.2 kJ/mol (1.4%) on average, and by at most 4. The forces leave out the grid's response. Adding it, on a finer grid, moved 34 structures' free energies by 0.3 kJ/mol on average (0.4% of a typical barrier), and by at most 3.", "separate_reactants": {"about": "The zero of every level is the cluster alone at 1 mol/L, and the etchant together with its waters at 1 mol/L, each in the continuum.", "cluster": {"centre": "Si2", "centre's_charge": 1.91, "centre's_neighbours": [{"atoms": "Si2–C5", "group": "CH₂(Si), which leaves", "length_ang": 1.829, "bond_order": 0.81, "charge": -1.15}, {"atoms": "Si2–O1", "group": "OH", "length_ang": 1.635, "bond_order": 0.77, "charge": -0.91, "hydrogen_bonds_accepted": 0, "angle_from_the_leaving_atom": 110}, {"atoms": "Si2–O3", "group": "OH", "length_ang": 1.635, "bond_order": 0.77, "charge": -0.91, "hydrogen_bonds_accepted": 0, "angle_from_the_leaving_atom": 109}, {"atoms": "Si2–F4", "group": "F", "length_ang": 1.624, "bond_order": 0.62, "charge": -0.59, "hydrogen_bonds_accepted": 0, "angle_from_the_leaving_atom": 110}], "highest_filled_eV": -11.272, "lowest_empty_eV": 0.721}, "etchant_with_its_waters": {"molecules": "H₃PO₄ + 3 H₂O", "highest_filled_eV": -11.023, "imaginary_modes_counted_as_real_per_cm": ["14i"]}}, "mechanism": "associative: the centre takes a new group, and the bond breaks afterwards", "lowest_path_found": [{"point": "the reactants' complex", "molecules": "Si₂CH₇O₂F + H₃PO₄ + 3 H₂O", "free_energy_at_25_C_kJ_per_mol": {"ωB97M-V": 26.5, "PBE0-D3(BJ)": 16.8, "r²SCAN-D4": 18.2, "LC-ωPBE-D3(BJ)": 25.1, "ωB97M-V in C-PCM": 24.8}, "energy_without_thermal_terms_by_ωB97M-V_kJ_per_mol": -42.4, "centre": "Si2", "centre's_charge": 1.9, "centre's_neighbours": [{"atoms": "Si2–C5", "group": "CH₂(Si), which leaves", "length_ang": 1.83, "bond_order": 0.81, "charge": -1.14}, {"atoms": "Si2–O1", "group": "OH", "length_ang": 1.642, "bond_order": 0.74, "charge": -0.89, "hydrogen_bonds_accepted": 1, "angle_from_the_leaving_atom": 110}, {"atoms": "Si2–O3", "group": "OH", "length_ang": 1.637, "bond_order": 0.76, "charge": -0.9, "hydrogen_bonds_accepted": 1, "angle_from_the_leaving_atom": 111}, {"atoms": "Si2–F4", "group": "F", "length_ang": 1.619, "bond_order": 0.64, "charge": -0.58, "hydrogen_bonds_accepted": 0, "angle_from_the_leaving_atom": 112}]}, {"point": "saddle 1", "what": "Between the two ends of its descents, Si2–O11 forms.", "unstable_mode_per_cm": "72i", "that_mode_mostly_changes": ["Si2–O11"], "free_energy_at_25_C_kJ_per_mol": {"ωB97M-V": 43.1, "PBE0-D3(BJ)": 43.9, "r²SCAN-D4": 40.2, "LC-ωPBE-D3(BJ)": 45.6, "ωB97M-V in C-PCM": 35.7}, "energy_without_thermal_terms_by_ωB97M-V_kJ_per_mol": -28.0, "centre": "Si2", "centre's_charge": 1.85, "centre's_neighbours": [{"atoms": "Si2–C5", "group": "CH₂(Si), which leaves", "length_ang": 1.855, "bond_order": 0.77, "charge": -1.13}, {"atoms": "Si2–O1", "group": "OH", "length_ang": 1.684, "bond_order": 0.67, "charge": -0.87, "hydrogen_bonds_accepted": 1, "angle_from_the_leaving_atom": 118}, {"atoms": "Si2–O3", "group": "OH", "length_ang": 1.643, "bond_order": 0.78, "charge": -0.91, "hydrogen_bonds_accepted": 0, "angle_from_the_leaving_atom": 121}, {"atoms": "Si2–F4", "group": "F", "length_ang": 1.674, "bond_order": 0.54, "charge": -0.64, "hydrogen_bonds_accepted": 0, "angle_from_the_leaving_atom": 99}, {"atoms": "Si2–O11", "group": "O(P)", "length_ang": 2.19, "bond_order": 0.24, "charge": -1.01, "hydrogen_bonds_accepted": 0, "angle_from_the_leaving_atom": 84}]}, {"point": "intermediate 1", "what": "an adduct", "molecules": "Si₂CH₁₀PO₆F + 3 H₂O", "free_energy_at_25_C_kJ_per_mol": {"ωB97M-V": 41.0, "PBE0-D3(BJ)": 40.6, "r²SCAN-D4": 37.1, "LC-ωPBE-D3(BJ)": 41.5, "ωB97M-V in C-PCM": 34.6}, "energy_without_thermal_terms_by_ωB97M-V_kJ_per_mol": -29.9, "centre": "Si2", "centre's_charge": 1.83, "centre's_neighbours": [{"atoms": "Si2–C5", "group": "CH₂(Si), which leaves", "length_ang": 1.863, "bond_order": 0.76, "charge": -1.12}, {"atoms": "Si2–O1", "group": "OH", "length_ang": 1.696, "bond_order": 0.66, "charge": -0.86, "hydrogen_bonds_accepted": 1, "angle_from_the_leaving_atom": 119}, {"atoms": "Si2–O3", "group": "OH", "length_ang": 1.654, "bond_order": 0.76, "charge": -0.92, "hydrogen_bonds_accepted": 0, "angle_from_the_leaving_atom": 122}, {"atoms": "Si2–F4", "group": "F", "length_ang": 1.697, "bond_order": 0.51, "charge": -0.65, "hydrogen_bonds_accepted": 0, "angle_from_the_leaving_atom": 96}, {"atoms": "Si2–O11", "group": "O(P)", "length_ang": 2.004, "bond_order": 0.33, "charge": -0.99, "hydrogen_bonds_accepted": 0, "angle_from_the_leaving_atom": 86}]}, {"point": "saddle 2", "what": "Between the two ends of its descents, Si2–C5 breaks, H22 moves from O12 to O7 and H23 moves from O9 to C5.", "unstable_mode_per_cm": "1221i", "that_mode_mostly_changes": ["O9–H23", "C5–H23"], "free_energy_at_25_C_kJ_per_mol": {"ωB97M-V": 165.1, "PBE0-D3(BJ)": 150.3, "r²SCAN-D4": 141.8, "LC-ωPBE-D3(BJ)": 158.3, "ωB97M-V in C-PCM": 159.8}, "energy_without_thermal_terms_by_ωB97M-V_kJ_per_mol": 99.1, "centre": "Si2", "centre's_charge": 1.88, "centre's_neighbours": [{"atoms": "Si2–C5", "group": "CH₃(Si), which leaves", "length_ang": 1.986, "bond_order": 0.53, "charge": -1.12}, {"atoms": "Si2–O1", "group": "OH", "length_ang": 1.675, "bond_order": 0.71, "charge": -0.87, "hydrogen_bonds_accepted": 1, "angle_from_the_leaving_atom": 117}, {"atoms": "Si2–O3", "group": "OH", "length_ang": 1.675, "bond_order": 0.71, "charge": -0.86, "hydrogen_bonds_accepted": 1, "angle_from_the_leaving_atom": 119}, {"atoms": "Si2–F4", "group": "F", "length_ang": 1.715, "bond_order": 0.5, "charge": -0.65, "hydrogen_bonds_accepted": 0, "angle_from_the_leaving_atom": 88}, {"atoms": "Si2–O11", "group": "O(P)", "length_ang": 1.794, "bond_order": 0.5, "charge": -0.98, "hydrogen_bonds_accepted": 0, "angle_from_the_leaving_atom": 95}], "other_changing_bonds": [{"atoms": "C5–H23", "length_ang": 1.354, "bond_order": 0.42}, {"atoms": "O7–H22", "length_ang": 1.05, "bond_order": 0.61}, {"atoms": "O9–H23", "length_ang": 1.283, "bond_order": 0.35}, {"atoms": "O12–H22", "length_ang": 1.46, "bond_order": 0.22}]}, {"point": "the products' complex", "molecules": "SiH₄PO₆F + SiCH₆ + 3 H₂O", "free_energy_at_25_C_kJ_per_mol": {"ωB97M-V": -52.1, "PBE0-D3(BJ)": -50.7, "r²SCAN-D4": -60.5, "LC-ωPBE-D3(BJ)": -48.2, "ωB97M-V in C-PCM": -56.9}, "energy_without_thermal_terms_by_ωB97M-V_kJ_per_mol": -115.1, "centre": "Si2", "centre's_charge": 2.02, "centre's_neighbours": [{"atoms": "Si2–C5", "group": "CH₃(Si), which leaves", "length_ang": 3.992, "bond_order": 0, "charge": -0.88}, {"atoms": "Si2–O1", "group": "OH", "length_ang": 1.626, "bond_order": 0.76, "charge": -0.89, "hydrogen_bonds_accepted": 1}, {"atoms": "Si2–O3", "group": "OH", "length_ang": 1.605, "bond_order": 0.83, "charge": -0.92, "hydrogen_bonds_accepted": 0}, {"atoms": "Si2–F4", "group": "F", "length_ang": 1.597, "bond_order": 0.64, "charge": -0.57, "hydrogen_bonds_accepted": 0}, {"atoms": "Si2–O9", "group": "O(P)", "length_ang": 1.635, "bond_order": 0.68, "charge": -0.98, "hydrogen_bonds_accepted": 0}]}], "barrier": {"at_25_C_kJ_per_mol": {"ωB97M-V": 165.1, "PBE0-D3(BJ)": 150.3, "r²SCAN-D4": 141.8, "LC-ωPBE-D3(BJ)": 158.3, "ωB97M-V in C-PCM": 159.8}, "range_over_the_methods_kJ_per_mol": 23.3, "that_range_as_percent_of_ωB97M-V's_barrier": 14, "by_ωB97M-V_it_runs": "from the separate reactants to saddle 2", "its_parts_by_ωB97M-V_kJ_per_mol": {"energy_in_a_vacuum": -2.6, "the_continuum": 101.7, "zero_point_energy": 2.7, "thermal_enthalpy": -6.4, "minus_T_times_entropy": 69.7}, "the_same_rise_by_the_structures'_B3LYP-D4_kJ_per_mol": 170.9}, "rates": [{"celsius": 25, "barrier_by_ωB97M-V_kJ_per_mol": 165.1, "log10_of_the_rate_per_second_with_1_mol_per_L_of_etchant": {"ωB97M-V": -16.1, "PBE0-D3(BJ)": -13.5, "r²SCAN-D4": -12.0, "LC-ωPBE-D3(BJ)": -14.9, "ωB97M-V in C-PCM": -15.2}, "log10_of_the_dilute_rate_constant_from_the_separate_reactants_by_ωB97M-V_L_per_mol_s": -16.1}, {"celsius": 80, "barrier_by_ωB97M-V_kJ_per_mol": 177.7, "log10_of_the_rate_per_second_with_1_mol_per_L_of_etchant": {"ωB97M-V": -13.4, "PBE0-D3(BJ)": -11.2, "r²SCAN-D4": -10.0, "LC-ωPBE-D3(BJ)": -12.4, "ωB97M-V in C-PCM": -12.7}}, {"celsius": 160, "barrier_by_ωB97M-V_kJ_per_mol": 196.2, "log10_of_the_rate_per_second_with_1_mol_per_L_of_etchant": {"ωB97M-V": -10.7, "PBE0-D3(BJ)": -8.9, "r²SCAN-D4": -7.9, "LC-ωPBE-D3(BJ)": -9.9, "ωB97M-V in C-PCM": -10.1}}], "net_reaction": {"about": "That bond's reaction with the neutral reagent, between separate molecules in the continuum with no explicit water, each at 1 mol/L but for water, which is pure. Against eight measured equilibria, ωB97M-V's net reactions are 28 kJ/mol (109%) too favourable for the four in which HF replaces a borate's OH, and 6 (47%) off on average for the rest.", "smiles": "O=P(O)(O)O + O[Si](O)(F)C[SiH3] >> C[SiH3] + O=P(O)(O)O[Si](O)(O)F", "free_energy_at_25_C_kJ_per_mol": {"ωB97M-V": -77.2, "PBE0-D3(BJ)": -72.2, "r²SCAN-D4": -81.2, "LC-ωPBE-D3(BJ)": -72.9, "CCSD(T)": -80.3, "ωB97M-V in C-PCM": -82.3}, "energy_without_thermal_terms_by_ωB97M-V_kJ_per_mol": -81.6}, "other_saddles_or_held_points": {"about": "These are the structures' own B3LYP-D4 energies, with no thermal terms, above the reactants' complex. None is on the paths above.", "list": [{"between": ["the reactants' complex", "an adduct"], "is_a_saddle": true, "energy_kJ_per_mol": 82.3, "changing_bonds_ang": ["Si–O 2.35", "O–H 1.48", "O–H 1.07", "O–H 1.04", "O–H 1.41"]}, {"between": ["the reactants' complex", "an adduct"], "is_a_saddle": true, "energy_kJ_per_mol": 127.3, "changing_bonds_ang": ["O–H 1.03", "Si–O 2.68", "Si–O 1.93", "O–H 1.52"]}, {"between": ["the reactants' complex", "the products' complex"], "is_a_saddle": true, "energy_kJ_per_mol": 182.2, "changing_bonds_ang": ["Si–C 2.03", "C–H 1.22", "O–H 1.54"]}, {"between": ["the products' complex", "an adduct"], "is_a_saddle": true, "energy_kJ_per_mol": 184.8, "changing_bonds_ang": ["Si–C 1.99", "C–H 1.25", "O–H 1.44"]}]}, "starts_in_the_search": 8116, "series": ["Si–CH₂SiH₃, with OH or F on the centre, in which what changes is the number of F groups on the centre", "Si(OH)₂F–CH₂SiH₃ with each etchant"], "structures_ang": {"the separate cluster": ["O 1.239 -0.969 -1.337", "Si 0.697 -0.942 0.206", "O -0.572 -1.939 0.470", "F 1.916 -1.478 1.137", "C 0.239 0.766 0.675", "Si -1.131 1.597 -0.307", "H 1.563 -1.793 -1.733", "H -0.510 -2.887 0.274", "H -0.060 0.757 1.738", "H 1.142 1.397 0.601", "H -0.752 1.716 -1.737", "H -1.381 2.959 0.229", "H -2.391 0.817 -0.216"], "the reactants' complex": ["O -0.069 -1.444 0.122", "Si -0.930 -0.836 -1.138", "O -0.742 0.787 -1.233", "F -0.287 -1.472 -2.480", "C -2.699 -1.272 -0.968", "Si -3.647 -0.590 0.508", "O 1.631 1.915 1.771", "P 0.177 1.560 2.248", "O -0.836 2.029 1.130", "O 0.072 -0.010 2.359", "O -0.132 2.214 3.534", "O 2.509 -2.046 -0.161", "O 1.490 1.678 -2.237", "O 2.907 0.664 -0.125", "H 2.891 -2.566 0.566", "H 0.097 1.167 -1.655", "H -2.774 -2.373 -0.932", "H -3.225 -0.941 -1.882", "H -3.732 0.890 0.437", "H -2.986 -0.968 1.781", "H -5.025 -1.142 0.509", "H 2.072 1.376 1.035", "H -0.776 1.607 0.224", "H 0.031 -0.549 1.515", "H 0.880 -1.723 -0.006", "H 2.761 -2.513 -0.975", "H 1.550 2.646 -2.238", "H 2.105 1.376 -1.525", "H 2.833 -0.322 -0.131", "H 3.855 0.860 -0.051"], "saddle 1": ["O -2.306 1.646 0.113", "Si -2.211 -0.035 0.094", "O -1.994 -0.763 -1.363", "F -3.869 -0.263 0.124", "C -1.776 -0.895 1.678", "Si -1.612 0.232 3.163", "O -0.089 2.907 -0.329", "P 0.707 1.566 -0.508", "O 2.055 1.842 0.219", "O 1.021 1.397 -2.037", "O -0.065 0.398 0.025", "O 2.155 -2.129 -0.738", "O 0.498 -1.060 -2.625", "O 3.799 0.018 -0.166", "H -3.206 2.006 0.076", "H -1.092 -0.846 -1.737", "H -2.564 -1.632 1.904", "H -0.826 -1.441 1.564", "H -2.873 0.984 3.399", "H -1.324 -0.557 4.391", "H -0.515 1.217 2.989", "H -1.051 2.663 -0.158", "H 2.787 1.132 0.057", "H 0.837 0.457 -2.381", "H 2.606 -2.975 -0.895", "H 1.596 -2.283 0.041", "H 1.121 -1.564 -2.043", "H 0.574 -1.433 -3.516", "H 4.344 0.198 -0.948", "H 3.271 -0.787 -0.392"], "intermediate 1": ["O -2.294 1.650 0.121", "Si -2.075 -0.031 0.059", "O -1.975 -0.754 -1.426", "F -3.746 -0.307 0.164", "C -1.617 -0.940 1.619", "Si -1.420 0.159 3.119", "O -0.156 2.939 -0.453", "P 0.662 1.613 -0.592", "O 1.968 1.873 0.204", "O 1.042 1.425 -2.098", "O -0.132 0.438 -0.085", "O 1.903 -2.060 -0.577", "O 0.550 -1.021 -2.704", "O 3.660 -0.014 -0.002", "H -3.218 1.938 0.138", "H -1.097 -0.823 -1.850", "H -2.393 -1.688 1.851", "H -0.663 -1.473 1.474", "H -2.684 0.885 3.417", "H -1.071 -0.641 4.324", "H -0.349 1.169 2.924", "H -1.112 2.680 -0.234", "H 2.693 1.138 0.110", "H 0.875 0.478 -2.447", "H 2.254 -2.965 -0.565", "H 1.225 -2.041 0.120", "H 1.091 -1.527 -2.049", "H 0.722 -1.405 -3.578", "H 4.257 0.101 -0.759", "H 3.099 -0.798 -0.224"], "saddle 2": ["O 0.942 -1.818 1.469", "Si 1.383 -0.445 0.616", "O 2.572 -0.398 -0.562", "F 2.536 -0.046 1.822", "C 0.434 1.238 1.074", "Si -0.938 2.590 1.071", "O -1.975 -0.613 -1.865", "P -0.486 -0.208 -1.766", "O -0.257 1.275 -1.467", "O 0.074 -0.618 -3.155", "O 0.186 -0.977 -0.609", "O -3.254 -0.858 0.280", "O -1.719 -2.395 1.841", "O 2.604 -0.368 -3.275", "H 1.427 -1.931 2.300", "H 3.441 -0.146 -0.214", "H -0.049 0.698 1.914", "H 1.268 1.836 1.468", "H -0.987 3.111 2.456", "H -2.238 1.989 0.708", "H -0.573 3.676 0.137", "H -2.509 -0.688 -0.964", "H 0.117 1.304 -0.241", "H 1.090 -0.486 -3.281", "H -2.688 -1.394 0.906", "H -3.371 0.005 0.707", "H -0.760 -2.197 1.715", "H -1.878 -2.288 2.791", "H 2.890 0.505 -3.586", "H 2.720 -0.352 -2.291"], "the products' complex": ["O -1.670 -0.217 -1.880", "Si -1.321 0.874 -0.727", "O -2.556 1.311 0.200", "F -0.758 2.196 -1.423", "C 2.179 0.451 -2.598", "Si 3.005 1.310 -1.158", "O -1.027 -1.703 1.389", "P 0.329 -0.983 1.048", "O -0.073 0.250 0.126", "O 1.108 -1.979 0.149", "O 1.113 -0.519 2.212", "O -2.586 0.051 2.560", "O -0.070 -2.532 -2.051", "O -0.493 1.003 3.927", "H -2.489 -0.162 -2.398", "H -2.687 0.889 1.093", "H 1.293 -0.110 -2.267", "H 1.865 1.182 -3.360", "H 2.146 2.378 -0.585", "H 4.278 1.948 -1.594", "H 3.333 0.351 -0.072", "H -1.688 -1.145 1.912", "H 0.170 0.530 3.373", "H -0.711 -1.791 -2.123", "H 2.876 -0.262 -3.069", "H -1.919 0.479 3.168", "H -0.611 -3.334 -1.984", "H 0.651 -2.249 -0.736", "H -3.370 -0.165 3.087", "H -0.318 1.946 3.782"]}, "run_times": ["search by a learned potential (OrbMol-v2) plus a model of solvation (30 atoms): 732 s on 32 vCPUs (AMD EPYC).", "convergence of saddles, with the descents to their ends, by B3LYP-D4 in C-PCM water, in PySCF, 8 runs (30 atoms): 131 to 1,939 s each on 16 vCPUs (AMD EPYC, Intel Xeon).", "relaxation of the lowest candidates by B3LYP-D4 in C-PCM water, in PySCF, 4 runs (30 atoms): 138 to 820 s each on 16 vCPUs (AMD EPYC, Intel Xeon).", "vibrations by B3LYP-D4 in C-PCM water, in PySCF, 6 runs (30 atoms): 814 to 1,940 s each on 32 vCPUs (AMD EPYC, Intel Xeon).", "def2-TZVPD single points in PySCF, in four functionals in SMD water, and in ωB97M-V also in C-PCM and a vacuum, 9 runs (30 atoms): 726 to 1,152 s each on 8 vCPUs (AMD EPYC, Intel Xeon).", "search by a learned potential (OrbMol-v2) plus a model of solvation, 3 runs (13 to 17 atoms): 39 to 428 s each on 16 vCPUs (AMD EPYC, Intel Xeon).", "relaxation of the lowest candidates by B3LYP-D4 in C-PCM water, in PySCF, 5 runs (8 to 17 atoms): 22 to 359 s each on 4 vCPUs (AMD EPYC, Intel Xeon).", "vibrations by B3LYP-D4 in C-PCM water, in PySCF, 3 runs (8 to 13 atoms): 47 to 311 s each on 4 vCPUs (AMD EPYC, Intel Xeon).", "vibrations by B3LYP-D4 in C-PCM water, in PySCF, 2 runs (13 to 17 atoms): 157 to 212 s each on 16 vCPUs (AMD EPYC, Intel Xeon).", "search by a learned potential (OrbMol-v2) plus a model of solvation, 2 runs (8 atoms): 21 to 161 s each on 4 vCPUs (AMD EPYC, Intel Xeon).", "def2-TZVPD single points in PySCF, in four functionals in SMD water, and in ωB97M-V also in C-PCM and a vacuum, 5 runs (8 to 17 atoms): 48 to 300 s each on 4 vCPUs (AMD EPYC)."]}